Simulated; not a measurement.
{"formula": "K5TeO6", "space_group": "C2/m", "property": "Bader charges", "method": {"name": "r²SCAN, with Bader's analysis of the density", "program": "our DFT code", "known_error": "In our tests on over 100 crystals, our DFT code's and VASP's mean charges of an element differed by 0.01 e in the median, and by about 0.3 e at most, in perchlorates, where our DFT code's match a calculation with all the electrons."}, "notes": ["A Bader charge is not an oxidation state: in a salt it's usually smaller, and in an alloy it also counts how the atoms share the space.", "Our own script averages the atoms' charges, and gives any maximum of the density on a bond between two like atoms of a non-metal or metalloid to those atoms.", "Electrons between the atoms, as in an electride, count as an atom's unless the density has a maximum there.", "The values leave out spin–orbit coupling.", "The remaining notes are on the crystal's structure and ground state.", "Without a U, r²SCAN can turn an insulating oxide or halide with moments into a metal.", "r²SCAN can give a metal moments that are too large, or that the real one lacks, and can choose the wrong order."], "caution": "The crystal's structure or ground state is in some doubt; see the notes after the results.", "values": {"mean_charges_e": {"K": 0.83, "Te": 3.36, "O": -1.25}, "mean_basin_volumes_Å3": {"K": 20.0, "Te": 8.8, "O": 16.7}}, "structure": {"cell": {"a": 6.485, "b": 11.028, "c": 6.272, "beta": 111.16}, "sites": [["K", "2a", 0, 0, 0], ["K", "4g", 0, 0.3279, 0], ["K", "4h", 0, 0.1662, 0.5], ["Te", "2d", 0, 0.5, 0.5], ["O", "4i", 0.3205, 0, 0.6902], ["O", "8j", 0.1887, 0.3749, 0.6951]], "relaxed_in": "r²SCAN", "starting_structure": "a calculated one from the Alexandria database"}, "ground_state": {"method": "r²SCAN", "program": "our DFT code", "energy_above_hull_meV_per_atom": 41, "magnetic_order": "ferromagnetic", "kind_of_order_is_decided_in_this_method": false}, "notes_on_the_results": {"notes": ["The remaining notes are on the crystal's structure and ground state.", "The magnetic order is undecided, since the lowest states are too close to rank with confidence.", "The ground state's Fermi level lies about 0.1 eV below a gap of about 2.7 eV, with 1 hole between them for every 12 atoms."]}, "run_times": {"this_property": ["Our DFT code, r²SCAN single point with Bader charges (12 atoms, 8×8×8 k-mesh, spin-polarised): 61 s on 16 vCPUs (Intel Xeon)."]}}